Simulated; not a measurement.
{"formula": "YRh2Al9", "space_group": "I4_1/amd", "property": "electric field gradients and quadrupole couplings", "method": {"name": "r²SCAN", "program": "dft", "known_error": "In our tests on 74 crystals, 83 quadrupole couplings of various elements lay typically 10% from the measured ones, and within 25% four times in five, though small ones can be far off."}, "notes": ["The gradients are for atoms at rest. Vzz is the tensor's principal value of largest size. A coupling is the size of eQVzz/h, for the isotope's tabulated quadrupole moment Q (Stone, IAEA, INDC(NDS)-0833, 2021). A site's number counts its element's sites in the structure's order."], "caution": "Some of these results are doubtful; see the notes after them.", "structure": {"origin_choice": 2, "cell": {"a": 10.69, "c": 6.837}, "sites": [["Y", "4a", 0, 0.75, 0.125], ["Rh", "8d", 0, 0, 0.5], ["Al", "4b", 0, 0.25, 0.375], ["Al", "32i", 0.1218, 0.0503, 0.1842]], "relaxed_in": "r²SCAN", "starting_structure": "a calculated one from the Alexandria database"}, "values": {"sites": {"Y": {"Vzz_1e21_V_per_m2": -2.7, "asymmetry": 0.0}, "Rh": {"Vzz_1e21_V_per_m2": 3.94, "asymmetry": 0.24}, "Al1": {"Vzz_1e21_V_per_m2": 0.06, "asymmetry": 0.0, "Vzz_axis": "along c", "isotope": "27Al", "quadrupole_coupling_size_MHz": 0.212, "highest_NQR_line_MHz": 0.063}, "Al2": {"Vzz_1e21_V_per_m2": -1.65, "asymmetry": 0.15, "Vzz_axis": "towards a neighbouring Al", "isotope": "27Al", "quadrupole_coupling_size_MHz": 5.85, "highest_NQR_line_MHz": 1.75}}}, "ground_state": {"method": "r²SCAN", "program": "dft", "energy_above_hull_meV_per_atom": 64, "magnetic_order": "none"}, "notes_on_the_results": {"notes": ["At Al1, a coarser mesh of k-points changes the gradient by 17%.", "By Löwdin's projections, Al1's p orbital along the axis of Vzz holds 0.77 electrons, and the two across it 0.71 each on average; Al2's p orbital along the axis of Vzz holds 0.80 electrons, and the two across it 0.72 each on average. These counts move charge from anions to cations, so they compare only between sites with like neighbours, and to about 0.03 electron. In our tests an imbalance of under 0.2 electron followed the gradient poorly.", "At Y and Rh, a coarser mesh of k-points may change the gradient by up to a quarter, or by 0.04 × 10²¹ V/m² where it is small."]}, "run_times": {"this_property": ["r²SCAN single point with electric field gradients, 2 runs (24 atoms): 5 s (256 k-points) and 15 s (500 k-points) on 16 vCPUs.", "r²SCAN single point (24 atoms, 256 k-points): 23 s on 16 vCPUs (Intel Xeon).", "Together these used 11 vCPU-minutes."]}}